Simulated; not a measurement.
{"formula": "Pd2ZrAl", "space_group": "P4/mmm", "property": "Bader charges", "method": {"name": "r²SCAN, with Bader's analysis of the density", "program": "our DFT code", "known_error": "In our tests on over 100 crystals, our DFT code's and VASP's mean charges of an element differed by 0.01 e in the median, and by about 0.3 e at most, in perchlorates, where our DFT code's match a calculation with all the electrons."}, "notes": ["A Bader charge is not an oxidation state: in a salt it's usually smaller, and in an alloy it also counts how the atoms share the space.", "Our own script averages the atoms' charges, and gives any maximum of the density on a bond between two like atoms of a non-metal or metalloid to those atoms.", "Electrons between the atoms, as in an electride, count as an atom's unless the density has a maximum there."], "caution": "The crystal's structure or ground state is in some doubt; see the notes after the results.", "structure": {"cell": {"a": 3, "c": 7.155}, "sites": [["Pd", "2g", 0, 0, 0.2879], ["Zr", "1c", 0.5, 0.5, 0], ["Al", "1d", 0.5, 0.5, 0.5]], "relaxed_in": "r²SCAN", "starting_structure": "a calculated one from the Open Quantum Materials Database"}, "values": {"mean_charges_e": {"Pd": -1.57, "Zr": 1.3, "Al": 1.84}, "mean_basin_volumes_Å3": {"Pd": 21.5, "Zr": 15.0, "Al": 6.4}}, "ground_state": {"method": "r²SCAN", "program": "our DFT code", "energy_above_hull_meV_per_atom": 66, "magnetic_order": "ferromagnetic", "kind_of_order_is_decided_in_this_method": false}, "notes_on_the_results": {"notes": ["The remaining notes are on the crystal's structure and ground state.", "The crystal lies 66 meV per atom above another structure of this formula, one from OQMD in space group P6_3/mmc.", "Another structure of this formula, one from the Materials Project in space group Fm-3m, lies 39 meV per atom below the crystal.", "The magnetic order is undecided, since the lowest states are too close to rank with confidence. DFT often gives a metal weak moments that the real one lacks, so this one's may not be real."]}, "run_times": {"this_property": ["Our DFT code, r²SCAN single point with Bader charges, 2 runs (4 atoms, 3,468 k-points, spin-polarised): 1.7 to 2.1 min each on 4 vCPUs (Intel Xeon)."]}}